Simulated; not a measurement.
{"formula": "MoRhIr2", "space_group": "Amm2", "property": "relaxed structure and formation energy", "method": {"name": "r²SCAN", "program": "dft", "known_error": "On alloys and other crystals with few anions or none in our tests, it missed measured formation enthalpies by 0.05 eV per atom and volumes by 1.5% on average. Its competing phases and elements may have used any of our builds. Put on one zero, their energies agreed within 0.13 meV per atom in nine of ten, but about one magnetic run in fifty ended in another state."}, "notes": ["A learned potential took the relaxation's first steps, and DFT finished it. No distortion of lower symmetry was looked for, except any that an order of spins or orbitals brings, so the crystal may be unstable against one.", "The values with spin–orbit coupling rest on a further run, with no atom moved. All the others leave it out.", "The hull is built from a list of measured and predicted phases of these elements, in the same method. Most of those were relaxed by a learned potential and then loosely by DFT, which in a few left the potential's cell as it was.", "In our tests the cohesive energies of 22 transition metals missed by 0.4 eV per atom on average, and a compound carries its elements' errors in proportion.", "The states at the Fermi level are averaged over about 0.1 eV.", "A label such as Mo1 counts that element's sites, in the structure's order.", "The formation energy is relative to bcc Mo, fcc Rh and fcc Ir."], "structure": {"cell": {"a": 4.373, "b": 5.483, "c": 9.512}, "sites": [["Mo", "2a", 0, 0, 0], ["Mo", "2b", 0.5, 0, 0.3346], ["Rh", "4d", 0, 0.2492, 0.2508], ["Ir", "2a", 0, 0, 0.5016], ["Ir", "2b", 0.5, 0, 0.8342], ["Ir", "4e", 0.5, 0.249, 0.5855]], "relaxed_in": "r²SCAN", "before_relaxation": {"source": "a calculated one from the Open Quantum Materials Database", "space_group": "Amm2", "cell": {"a": 4.406, "b": 5.527, "c": 9.579}, "sites": [["Mo", "2a", 0, 0, 0], ["Mo", "2b", 0.5, 0, 0.3336], ["Rh", "4d", 0, 0.2498, 0.2502], ["Ir", "2a", 0, 0, 0.5004], ["Ir", "2b", 0.5, 0, 0.8335], ["Ir", "4e", 0.5, 0.2495, 0.584]]}}, "values": {"formation_energy_eV_per_atom": -0.337, "energy_above_hull_meV_per_atom": 0, "cohesive_energy_eV_per_atom": 6.67, "band_gap_eV": 0.0, "states_at_fermi_level_per_eV_per_atom": 0.63, "unenhanced_sommerfeld_coefficient_mJ_per_K2_per_mol_of_atoms": 1.48, "density_g_per_cm3": 16.99, "volume_Å3_per_atom": 14.25, "magnetic_order": "none", "formation_energy_with_spin_orbit_eV_per_atom": -0.335, "band_gap_with_spin_orbit_eV": 0.0, "states_at_fermi_level_with_spin_orbit_per_eV_per_atom": 0.63, "dimensions_of_bonding": 3, "is_polar": true, "nearest_neighbours_Å": {"Rh–Ir": 2.69, "Ir–Ir": 2.7, "Mo–Ir": 2.7, "Mo–Rh": 2.7}, "neighbours": {"Mo1": "8 Ir (2 at 2.70, 4 at 2.71 and 2 at 2.74 Å) and 4 Rh (2 at 2.74 and 2 at 2.75 Å) [anticuboctahedron]", "Mo2": "4 Rh at 2.70 Å and 8 Ir (2 at 2.70, 4 at 2.74 and 2 at 2.75 Å) [anticuboctahedron]", "Rh": "6 Ir at 2.69 to 2.75 Å, 4 Mo (2 at 2.70, 1 at 2.74 and 1 at 2.75 Å) and 2 Rh at 2.73 and 2.75 Å [anticuboctahedron]", "Ir1": "4 Ir at 2.70 Å, 4 Mo (2 at 2.70 and 2 at 2.74 Å) and 4 Rh (2 at 2.74 and 2 at 2.75 Å) [anticuboctahedron]", "Ir2": "4 Mo (2 at 2.70 and 2 at 2.74 Å), 4 Rh at 2.70 Å and 4 Ir (2 at 2.73 and 2 at 2.76 Å) [anticuboctahedron]", "Ir3": "2 Rh at 2.69 Å, 6 Ir at 2.70 to 2.76 Å and 4 Mo (2 at 2.71, 1 at 2.74 and 1 at 2.75 Å) [anticuboctahedron]"}, "shortest_distances_of_other_pairs_Å": {"Mo–Mo": 3.84}, "lowest_mixture_of_other_formulas": [{"formula": "Mo2RhIr5", "space_group": "Amm2", "share_of_atoms": 0.5, "formation_energy_eV_per_atom": -0.349, "structure_is_from": "OQMD"}, {"formula": "Mo2Rh3Ir3", "space_group": "Amm2", "share_of_atoms": 0.5, "formation_energy_eV_per_atom": -0.323, "structure_is_from": "OQMD"}], "energy_above_that_mixture_meV_per_atom": -1}, "notes_on_the_results": {"notes": ["Another structure of this formula, one from OQMD in space group Ama2, is level with the crystal, and has nearly the same volume.", "No lower state came from starting with parallel or opposed spins."]}, "run_times": {"relaxation_and_ground_state": ["The learned potential PET-MAD, first guess at the structure, which DFT may not use (8 atoms): 9 s on 4 vCPUs (AMD EPYC).", "r²SCAN single point, 8 runs (8 atoms): from 13 s (300 k-points, light settings) to 35 s (300 k-points, spin-polarised, light settings) on 4 vCPUs (AMD EPYC), summing to 2.8 min.", "r²SCAN single point, 4 runs (16 atoms, spin-polarised, light settings): from 17 s (160 k-points) to 20 s (150 k-points) on 16 vCPUs (AMD EPYC), summing to 74 s.", "r²SCAN relaxation, 2 runs (8 atoms): 9 s (336 k-points, 5 steps) and 16 s (768 k-points, 4 steps) on 16 vCPUs.", "r²SCAN single point with band energies (8 atoms, 441 k-points, bands at 317 k-points): 16 s on 16 vCPUs (AMD EPYC).", "r²SCAN single point with density of states (8 atoms, 189 k-points, 1,512-point k-mesh for the density of states): 14 s on 16 vCPUs (AMD EPYC).", "r²SCAN+SOC single point with density of states (8 atoms, 189 k-points, 1,512-point k-mesh for the density of states): 35 s on 16 vCPUs (AMD EPYC).", "Together these used 56 vCPU-minutes."]}}